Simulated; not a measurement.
{"material": "amorphous As₃₀Ge₁₅Sb₁₃Te₄₂", "family": "selector and phase-change alloys", "design": {"base": "Te", "second": "Ge", "second_percent": 15, "third": "As", "third_percent": 30, "fourth": "Sb", "fourth_percent": 13}, "nominal_atomic_percent": {"As": 30.0, "Ge": 15.0, "Sb": 13.0, "Te": 42.0}, "method": "One cell of this glass, which learned potentials quenched from the melt and DFT then relaxed. One cell's values scatter about the glass's. The melts were cooled under a load, which was chosen to bring six trial glasses near their measured densities. So fast a quench leaves more disorder than a real glass has, and the composition may really crystallise or unmix. VASP then calculated the cells in r²SCAN+rVV10 at one k-point, without spin. A cell counts as relaxed if no force is over 0.15 eV/Å. A learned potential proposes how the ions follow a strain or a field, and directions in which it slides are pinned. That can leave one cell's modulus a fifth too high. The moduli are Voigt's averages, an upper bound. Neighbours are counted within 0.4 Å of the sum of their covalent radii but not across four-membered rings, and their means are over the atoms. The mean bond length averages each kind of bond's median. The formation energy is from the elements' crystals and molecules, whose runs had their own cutoff and k-meshes, with no correction. The electrons' responses are plain r²SCAN's. The spectrum is of independent electrons on a finer mesh, with the empty bands raised by HSE06's shift. Tauc's line is fitted where α is 100,000 to 400,000 per cm. The index is at 1550 nm, from that spectrum alone. The index leaves out the defects' absorption, below the Tauc gap or under 0.25 eV in r²SCAN. A nearly gapless cell's index can be a fifth from the others'.", "check_against_measurements": {"summary": "Against measurements on chalcogenide films and glasses, this method's mean error, and its root-mean-square error in a change, were: density 3% low and 4% (32 cases, and 1 with no value); Young's modulus 14% low and 20% (32 cases); index 7% high and 11% (18 cases); dielectric constant κ 4% high and 24% (8 cases, and 2 with no value); Tauc gap 22% low and 29% (27 cases). Over amorphous materials of all sorts, they were 1% high and 2% for 50 bond lengths, and 1% high and 13% for 53 coordination numbers. Between like materials the Tauc gap did no better than predicting no change. There were too few cases to judge dielectric constant κ. No formation energy or thermal conductivity was compared.", "properties": {"density": {"bar": "met", "least_change_taken_as_resolved": "10%"}, "Young's modulus": {"bar": "missed, with an error in a change of 20%, against a bar of 13% and 44% for predicting no change", "least_change_taken_as_resolved": "22%"}, "refractive index": {"bar": "missed, with an error in a change of 11%, against a bar of 3.5% and 22% for predicting no change", "least_change_taken_as_resolved": "13%"}, "mean bond length": {"bar": "missed, with an error in a change of 2.7% among films, against a bar of 2% and 22% for predicting no change", "least_change_taken_as_resolved": "4%"}, "mean coordination number": {"bar": "missed, with an error in a change of 13% (15% among films), against a bar of 10% and 69% for predicting no change", "least_change_taken_as_resolved": "17%"}}, "failed": {"Tauc gap, between like materials": "an error in a change of 29%, against a bar of 9% and 24% for predicting no change"}}, "atoms_in_the_cell": {"As": 31, "Ge": 15, "Sb": 13, "Te": 43}, "density_g_per_cm3": 5.394, "youngs_modulus_gpa": 22.113, "mean_coordination": 2.745, "mean_bond_length_angstrom": 2.647, "formation_energy_ev_per_atom": 0.075, "static_dielectric_constant": 24.66, "refractive_index": 4.621, "tauc_gap_ev": 0.492, "bulk_modulus_gpa": 17.675, "shear_modulus_gpa": 8.561, "electronic_dielectric_constant": 16.362, "hse06_gap_between_levels_at_gamma_ev": 0.683, "failures": [], "structure_from_the_learned_potential": {"cubic_cell_side_angstrom": 14.694, "positions_angstrom": {"As": [[6.005, 11.383, 5.389], [14.056, 10.858, 10.998], [6.052, 10.599, 14.547], [8.804, 3.177, 14.002], [14.13, 8.921, 14.101], [0.082, 0.742, 5.177], [6.373, 0.744, 12.006], [8.208, 14.042, 7.386], [2.77, 1.258, 7.517], [2.483, 3.282, 8.84], [7.29, 5.115, 2.643], [3.79, 10.635, 4.666], [8.055, 9.344, 8.054], [8.356, 14.024, 11.473], [13.162, 13.063, 10.371], [3.067, 14.581, 13.86], [8.472, 2.397, 6.844], [0.158, 10.856, 1.659], [10.184, 13.702, 5.966], [5.05, 7.596, 2.455], [11.017, 11.614, 7.049], [12.907, 7.887, 1.283], [4.471, 6.094, 8.821], [7.448, 11.834, 10.84], [3.419, 5.311, 1.74], [7.645, 4.531, 6.097], [8.993, 12.57, 4.063], [12.723, 10.703, 13.138], [1.669, 2.518, 5.675], [6.483, 3.414, 4.228], [4.956, 13.481, 12.671]], "Ge": [[10.217, 3.531, 8.004], [1.8, 3.401, 2.147], [8.992, 3.628, 1.733], [11.038, 12.557, 9.337], [9.803, 14.218, 2.464], [3.428, 9.569, 6.923], [3.012, 8.773, 1.8], [11.958, 4.497, 14.26], [9.545, 14.542, 9.389], [7.51, 11.829, 8.383], [3.659, 10.76, 0.434], [5.968, 4.185, 7.911], [5.528, 5.438, 10.987], [7.449, 1.14, 14.198], [0.106, 2.759, 9.288]], "Sb": [[0.866, 13.217, 2.769], [13.226, 2.034, 3.271], [0.156, 13.255, 8.317], [10.312, 7.774, 0.7], [1.292, 13.105, 12.41], [3.15, 2.006, 11.154], [10.22, 6.558, 5.809], [0.478, 8.038, 8.69], [12.426, 10.174, 2.661], [13.717, 7.036, 12.153], [14.045, 5.235, 6.606], [5.201, 7.266, 5.115], [5.691, 4.509, 0.494]], "Te": [[1.915, 10.473, 8.862], [9.774, 6.083, 8.554], [1.699, 7.143, 11.028], [13.665, 12.938, 14.2], [11.802, 3.654, 5.864], [5.251, 9.047, 12.525], [7.266, 3.698, 10.189], [4.256, 4.624, 4.859], [9.882, 10.837, 10.974], [3.654, 4.467, 12.562], [8.611, 8.966, 5.553], [13.459, 1.029, 7.496], [12.836, 7.694, 5.87], [2.384, 10.536, 12.902], [9.242, 1.8, 3.573], [1.009, 9.019, 3.408], [11.228, 4.93, 2.062], [10.431, 10.739, 0.749], [10.658, 6.347, 12.885], [3.482, 13.207, 1.432], [5.508, 1.75, 1.116], [12.328, 13.868, 2.836], [3.107, 1.663, 3.669], [14.451, 4.923, 13.91], [0.17, 1.721, 0.906], [5.466, 8.637, 8.605], [5.348, 1.606, 7.363], [8.9, 13.73, 0.072], [10.972, 2.004, 9.97], [2.473, 7.019, 14.639], [11.158, 2.048, 13.904], [0.051, 4.761, 3.492], [13.53, 11.734, 6.354], [0.353, 1.592, 11.623], [6.566, 13.547, 4.069], [12.668, 9.071, 9.65], [2.472, 7.261, 6.059], [3.746, 13.552, 10.376], [13.263, 4.828, 9.475], [7.152, 7.023, 12.29], [2.269, 12.712, 5.202], [5.044, 12.333, 7.688], [6.91, 9.435, 2.04]]}}, "structure_relaxed_by_dft": {"cubic_cell_side_angstrom": 14.777, "positions_angstrom": {"As": [[6.0, 11.468, 5.298], [14.199, 10.945, 10.99], [6.043, 10.638, 14.749], [8.849, 3.246, 14.125], [14.229, 8.972, 14.097], [0.065, 0.739, 5.18], [6.474, 0.727, 12.106], [8.243, 14.135, 7.484], [2.76, 1.337, 7.454], [2.387, 3.435, 8.655], [7.184, 5.15, 2.703], [3.744, 10.757, 4.611], [8.164, 9.398, 8.114], [8.455, 14.071, 11.574], [13.29, 13.168, 10.403], [3.169, 14.572, 13.91], [8.482, 2.497, 6.948], [0.184, 10.822, 1.607], [10.218, 13.88, 6.021], [5.028, 7.573, 2.568], [11.059, 11.79, 7.089], [12.917, 7.871, 1.106], [4.438, 6.283, 9.119], [7.506, 11.919, 10.918], [3.378, 5.282, 1.758], [7.612, 4.587, 6.183], [9.027, 12.704, 4.131], [12.868, 10.844, 13.14], [1.69, 2.529, 5.555], [6.442, 3.426, 4.321], [5.191, 13.489, 12.882]], "Ge": [[10.259, 3.624, 8.088], [1.707, 3.399, 2.091], [8.985, 3.738, 1.782], [11.113, 12.72, 9.4], [9.825, 14.354, 2.491], [3.496, 9.765, 7.008], [2.987, 8.784, 1.925], [12.047, 4.557, 14.388], [9.59, 14.696, 9.489], [7.55, 11.888, 8.434], [3.621, 10.752, 0.509], [5.858, 4.285, 7.973], [5.661, 5.499, 11.168], [7.508, 1.189, 14.31], [0.11, 2.832, 9.353]], "Sb": [[0.709, 13.254, 2.702], [13.223, 1.965, 3.283], [0.118, 13.407, 8.3], [10.293, 7.854, 0.493], [1.522, 13.045, 12.389], [3.377, 2.103, 10.824], [10.227, 6.574, 5.793], [0.48, 8.074, 8.746], [12.524, 10.121, 2.548], [13.844, 7.01, 12.196], [14.113, 5.207, 6.502], [5.212, 7.276, 5.254], [5.645, 4.433, 0.547]], "Te": [[1.856, 10.568, 8.92], [9.96, 6.206, 8.591], [1.759, 6.996, 11.004], [13.959, 13.003, 14.278], [11.813, 3.656, 5.908], [5.381, 9.101, 12.661], [7.302, 3.73, 10.17], [4.237, 4.648, 5.019], [9.946, 10.909, 10.962], [3.74, 4.33, 12.598], [8.596, 8.986, 5.602], [13.521, 1.076, 7.513], [12.886, 7.669, 5.866], [2.438, 10.42, 13.0], [9.311, 1.865, 3.591], [0.943, 9.048, 3.494], [11.151, 5.183, 2.073], [10.598, 10.827, 0.615], [10.762, 6.294, 12.834], [3.384, 13.247, 1.436], [5.61, 1.68, 1.238], [12.352, 13.893, 2.947], [3.061, 1.624, 3.527], [14.562, 4.994, 14.113], [0.047, 1.687, 0.888], [5.52, 8.688, 8.739], [5.358, 1.613, 7.458], [8.829, 13.804, 0.175], [11.115, 2.08, 9.998], [2.57, 7.027, 14.739], [11.204, 2.099, 14.143], [14.689, 4.773, 3.446], [13.556, 11.855, 6.377], [0.649, 1.553, 11.575], [6.608, 13.698, 4.123], [12.766, 9.12, 9.745], [2.525, 7.373, 6.202], [4.048, 13.382, 10.561], [13.288, 4.814, 9.614], [7.243, 7.012, 12.631], [2.263, 12.829, 5.136], [5.085, 12.351, 7.626], [6.894, 9.401, 2.118]]}}, "run_times": ["melt and quench on a learned NEP in LAMMPS, and an anneal on PET-MAD-S 1.6, 6 runs (98 to 102 atoms): 833 to 956 s each on 4 vCPUs (AMD EPYC).", "r²SCAN+rVV10 relaxation in VASP, 6 runs (98 to 102 atoms): 695 to 1,031 s each on 16 vCPUs (AMD EPYC, Intel Xeon).", "r²SCAN response to a field in VASP, 4 runs (98 to 102 atoms): 1,683 to 10,048 s each on 16 vCPUs (AMD EPYC, Intel Xeon).", "r²SCAN+rVV10 force constants in VASP, 3 runs (98 to 102 atoms): 656 to 1,275 s each on 16 vCPUs (AMD EPYC).", "r²SCAN+rVV10 elastic constants in VASP, 6 runs (98 to 102 atoms): 609 to 1,446 s each on 16 vCPUs (AMD EPYC, Intel Xeon).", "HSE06 levels in VASP, 4 runs (98 to 102 atoms): 184 to 225 s each on 16 vCPUs (AMD EPYC, Intel Xeon).", "r²SCAN optical spectrum in VASP, 4 runs (98 to 102 atoms): 418 to 759 s each on 16 vCPUs (AMD EPYC, Intel Xeon)."]}